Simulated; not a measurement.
{"formula": "Cs2NbSeS2", "space_group": "C2/m", "property": "effective masses", "method": {"name": "r²SCAN+rVV10 without spin–orbit coupling or phonons, as the bare bands' conductivity masses, averaged over each edge's carriers at 300 K", "program": "The DFT code and BoltzTraP2 26.3.1", "known_error": "We have no test on bands as narrow as its holes', whose masses depend strongly on the functional, and whose real carriers often hop as small polarons, while in our tests the electrons' masses of 12 semiconductors were 8% off HSE06's."}, "notes": ["A carrier's mass is the harmonic mean over directions.", "The distance to the next band is the least at one k-point, among the states within 0.1 eV of the edge.", "Values are capped at 50 mₑ. A heavier mass is only rough, and the interpolation's noise can make it far too light.", "Coordinates of k are in the reciprocal axes of the conventional cell.", "The remaining notes are on the crystal's structure and ground state.", "The gap in r²SCAN+rVV10 is typically 20 to 30% too narrow, by our tests."], "values": {"electron_mass_mₑ": 1.7, "electron_masses_by_direction_mₑ": {"at 17° from [101]": 1.0, "along b": 2.3, "at 5° from [10−1]": 3.0}, "electron_density_of_states_mass_mₑ": 1.8, "effective_density_of_conduction_states_at_300_K_per_cm3": 6.1e+19, "conduction_bottom_at": "Γ", "distance_to_the_next_conduction_band_eV": 0.43, "hole_mass_mₑ": 3.4, "hole_masses_by_direction_mₑ": {"along b": 1.3, "along c": 11, "normal to the bc plane": "over 50"}, "hole_density_of_states_mass_mₑ": 6.0, "effective_density_of_valence_states_at_300_K_per_cm3": 3.7e+20, "valence_top_at": "zone-boundary point k = (0.5, 0.5, −0.5)", "distance_to_the_next_valence_band_eV": 1.42}, "structure": {"cell": {"a": 14.161, "b": 7.38, "c": 10.25, "beta": 126.03}, "sites": [["Cs", "4i", 0.0755, 0, 0.3536], ["Cs", "4i", 0.2825, 0, 0.1734], ["Nb", "4i", 0.3941, 0, 0.8351], ["Se", "4i", 0.3963, 0, 0.6019], ["S", "4g", 0, 0.2458, 0], ["S", "4i", 0.2124, 0, 0.7774]], "relaxed_in": "r²SCAN+rVV10", "starting_structure": "a calculated one from the Open Quantum Materials Database"}, "ground_state": {"method": "r²SCAN+rVV10", "program": "dft", "energy_above_hull_meV_per_atom": 32, "magnetic_order": "none"}, "notes_on_the_results": {"notes": ["Holes, whose edge lies at the zone-boundary point k = (0.5, 0.5, −0.5): 1.29 mₑ along b, 11.3 along c and 56 normal to the bc plane, with a harmonic mean of 3.41. Their density-of-states mass, with all bands and valleys, is 6.03 mₑ. At the edge's own wavevector, the next band lies 1.57 eV lower. Among the states within 0.1 eV of the edge, that vertical distance falls to about 1.42 eV."]}, "run_times": {"this_property": ["r²SCAN+rVV10 single point with band energies, 5 runs (12 atoms, 3×3×3 k-mesh): from 11 s (bands at 37 k-points) to 46 s (bands at 320 k-points) on 16 vCPUs (Intel Xeon), summing to 2.4 min.", "BoltzTraP2, band interpolation and Boltzmann transport (12 atoms, 4 bands, 499 irreducible k-points): 4 s on 4 vCPUs (AMD EPYC).", "Together these used 39 vCPU-minutes."]}}